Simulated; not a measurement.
{"material": "amorphous Sr₀.₆Hf₀.₄O₁.₄ on Si", "family": "amorphous insulators on silicon, germanium and other cubic channels", "design": {"channel": "Si", "host": "Sr", "guest": "Hf", "share": 0.4, "nitrogen": 0}, "what": "one cell of amorphous Sr₀.₆Hf₀.₄O₁.₄", "formula": "Hf17Sr25O59", "method": "Quenched from the melt with the learned potential PET-MAD, which also gave the vibrations, and relaxed with its cell in r²SCAN (our DFT code). The gap with vibrations is from one snapshot, so its difference from the gap at rest is noisy. A gap is at Γ. It passes over one filled level for every 20 anions, and up to as many empty ones that are spread over fewer than ten atoms. The optical permittivity is from r²SCAN in VASP.", "check_against_measurements": {"summary": "This method failed its check, against internal photoemission from one group on 12 channels and photoemission from seven groups on silicon. Between channels, a change in the insulator's conduction edge over the channel's valence edge was 0.68 eV off (root mean square), where 0.5 was allowed and predicting no change gives 0.70. A change of insulator was 0.69 eV off for electrons, against 0.64, and 0.87 for holes, against 0.92. Without silica, both were about twice as far off as predicting no change. Against internal photoemission, the conduction edges of insulators other than silica lay 0.5 eV too low on silicon, on average, and 0.5 eV too high on germanium. Barriers for holes were 0.7 eV too high on average, and Al₂O₃'s and HfO₂'s on silicon 0.9 to 2.3 eV too high. Nine of the alloy channels weren't compared, SiGe among them. The channel's gap, which the barrier for electrons subtracts, is unchecked, as are the density, the permittivity and the bonds.", "properties": {}}, "caveats": ["By our own rule, a cell is partly crystallised if its cations' strongest Bragg peak is over half a perfect crystal's. Glassy ones have 0.15 to 0.4 of it, and some lie between.", "The hybrid's gaps of these glasses can miss those of real films by about 2 eV either way. Silica's is 9.9 eV against a measured 8.9 (Afanas'ev and Stesmans, 2000)."], "quench_ps": 13.8, "partly_crystallised": false, "density_g_cm3": 6.109, "optical_permittivity_zz": 3.353, "gap_ev": {"r2scan": 3.785, "hse06": 4.743, "dielectric_dependent_pbe0": 5.901, "dielectric_dependent_pbe0_with_vibrations": 5.527}, "cations": {"Hf": {"anions_around": 5.412, "median_bond_angstrom": 2.055}, "Sr": {"anions_around": 6.28, "median_bond_angstrom": 2.556}}, "largest_force_left_ev_angstrom": 0.032, "structure_from_learned_potential": {"lattice_angstrom": [[11.964, 0.0, 0.0], [0.0, 11.964, 0.0], [0.0, 0.0, 11.964]], "sites_fractional": [["O", 0.028, 0.1466, 0.0555], ["O", 0.1951, 0.7709, 0.7144], ["Sr", 0.2806, 0.8266, 0.9046], ["O", 0.0756, 0.3704, 0.5157], ["Sr", 0.8524, 0.1119, 0.2344], ["Sr", 0.6755, 0.458, 0.5805], ["O", 0.2524, 0.3153, 0.8194], ["Sr", 0.3227, 0.3474, 0.076], ["O", 0.3783, 0.4626, 0.2329], ["O", 0.3086, 0.1403, 0.0273], ["Hf", 0.9179, 0.998, 0.6467], ["O", 0.6799, 0.0343, 0.3245], ["Sr", 0.5939, 0.8431, 0.2751], ["O", 0.0124, 0.8981, 0.5419], ["O", 0.319, 0.2381, 0.4903], ["Hf", 0.2149, 0.5121, 0.8801], ["Hf", 0.7997, 0.2645, 0.7524], ["Sr", 0.5332, 0.0108, 0.732], ["O", 0.8622, 0.5137, 0.4706], ["Hf", 0.5581, 0.2942, 0.8471], ["O", 0.5129, 0.2969, 0.0029], ["Sr", 0.8918, 0.2665, 0.4875], ["Sr", 0.843, 0.5154, 0.8609], ["Hf", 0.2978, 0.1514, 0.8625], ["O", 0.557, 0.6193, 0.5831], ["O", 0.135, 0.1163, 0.8306], ["O", 0.12, 0.92, 0.0095], ["O", 0.9107, 0.1469, 0.719], ["O", 0.7085, 0.1422, 0.0893], ["O", 0.4437, 0.1941, 0.7766], ["Sr", 0.7021, 0.7494, 0.6399], ["O", 0.8685, 0.6327, 0.6873], ["O", 0.3604, 0.5115, 0.9571], ["Hf", 0.0284, 0.0241, 0.9235], ["O", 0.7655, 0.9436, 0.6524], ["O", 0.0816, 0.6236, 0.5215], ["O", 0.4435, 0.7511, 0.9916], ["O", 0.7159, 0.3616, 0.8708], ["O", 0.0892, 0.1288, 0.5606], ["O", 0.4609, 0.2236, 0.2885], ["Sr", 0.6222, 0.2257, 0.4152], ["Sr", 0.4771, 0.5942, 0.1243], ["Hf", 0.7227, 0.0602, 0.9541], ["Hf", 0.9649, 0.5264, 0.6016], ["O", 0.7161, 0.2612, 0.6076], ["O", 0.8842, 0.3933, 0.6772], ["O", 0.8726, 0.6747, 0.214], ["Sr", 0.8237, 0.4812, 0.2791], ["O", 0.998, 0.9373, 0.2804], ["Hf", 0.4509, 0.5947, 0.46], ["Sr", 0.1888, 0.9641, 0.655], ["O", 0.5633, 0.8093, 0.7785], ["O", 0.087, 0.5302, 0.7363], ["O", 0.7232, 0.8218, 0.4447], ["O", 0.5634, 0.029, 0.5302], ["O", 0.4721, 0.6827, 0.3219], ["O", 0.3161, 0.4857, 0.4754], ["O", 0.1341, 0.6983, 0.2768], ["Sr", 0.4882, 0.5992, 0.8028], ["Hf", 0.5866, 0.8023, 0.9426], ["O", 0.5245, 0.4237, 0.4399], ["O", 0.1363, 0.4119, 0.0019], ["O", 0.5833, 0.9763, 0.9541], ["Hf", 0.1559, 0.245, 0.4449], ["O", 0.8962, 0.3803, 0.1117], ["O", 0.6675, 0.6523, 0.9278], ["Sr", 0.6929, 0.3435, 0.0911], ["O", 0.0085, 0.9334, 0.7755], ["Hf", 0.219, 0.641, 0.6223], ["Sr", 0.1725, 0.0542, 0.1706], ["O", 0.9351, 0.3078, 0.8764], ["Sr", 0.493, 0.095, 0.1235], ["O", 0.6766, 0.1552, 0.8242], ["O", 0.534, 0.4166, 0.7401], ["Sr", 0.1585, 0.5192, 0.3517], ["Sr", 0.0128, 0.73, 0.8088], ["O", 0.6769, 0.8075, 0.095], ["O", 0.1621, 0.6582, 0.9362], ["Hf", 0.0455, 0.0113, 0.4177], ["O", 0.211, 0.9889, 0.4067], ["Sr", 0.0745, 0.2828, 0.7243], ["O", 0.3081, 0.549, 0.7299], ["O", 0.87, 0.0589, 0.4813], ["O", 0.7793, 0.2875, 0.3226], ["O", 0.0425, 0.1666, 0.3412], ["O", 0.3292, 0.7061, 0.514], ["Sr", 0.0478, 0.7368, 0.1052], ["Hf", 0.0068, 0.3105, 0.0204], ["Sr", 0.9516, 0.7493, 0.3868], ["Hf", 0.714, 0.9797, 0.4773], ["O", 0.6822, 0.5405, 0.1406], ["Hf", 0.7701, 0.6706, 0.0816], ["Sr", 0.4015, 0.0619, 0.4091], ["O", 0.3313, 0.9982, 0.796], ["O", 0.4134, 0.9503, 0.2432], ["O", 0.2179, 0.3197, 0.3055], ["Sr", 0.3634, 0.3625, 0.6509], ["Hf", 0.3833, 0.3564, 0.3561], ["O", 0.867, 0.9875, 0.9557], ["Sr", 0.2903, 0.804, 0.3338], ["O", 0.9001, 0.6687, 0.9759]]}, "structure_after_r2scan": {"lattice_angstrom": [[12.133, 0.06, 0.281], [0.06, 12.078, 0.164], [0.281, 0.164, 11.451]], "sites_fractional": [["O", 0.0268, 0.1427, 0.07], ["O", 0.205, 0.778, 0.6848], ["Sr", 0.2873, 0.8204, 0.8848], ["O", 0.0836, 0.3625, 0.5057], ["Sr", 0.8528, 0.0877, 0.2158], ["Sr", 0.6889, 0.4582, 0.5901], ["O", 0.2463, 0.3187, 0.8222], ["Sr", 0.3199, 0.3511, 0.0772], ["O", 0.3741, 0.4679, 0.2382], ["O", 0.3106, 0.1461, 0.0346], ["Hf", 0.9103, 0.0046, 0.6653], ["O", 0.6826, 0.0262, 0.3255], ["Sr", 0.6033, 0.8406, 0.2869], ["O", 0.0002, 0.8974, 0.5522], ["O", 0.3149, 0.246, 0.4982], ["Hf", 0.2058, 0.5156, 0.8752], ["Hf", 0.8044, 0.257, 0.7641], ["Sr", 0.5264, 0.0206, 0.7449], ["O", 0.8822, 0.4987, 0.4577], ["Hf", 0.5617, 0.3006, 0.8557], ["O", 0.5192, 0.322, 0.0198], ["Sr", 0.8926, 0.2758, 0.4693], ["Sr", 0.8732, 0.4987, 0.8716], ["Hf", 0.2905, 0.1558, 0.8655], ["O", 0.5626, 0.6177, 0.5764], ["O", 0.1289, 0.1205, 0.8362], ["O", 0.1284, 0.9244, 0.0093], ["O", 0.8693, 0.1019, 0.8108], ["O", 0.7111, 0.1382, 0.0746], ["O", 0.4419, 0.2062, 0.7944], ["Sr", 0.6965, 0.7467, 0.6644], ["O", 0.8645, 0.6152, 0.6758], ["O", 0.3526, 0.5177, 0.9489], ["Hf", 0.0207, 0.0224, 0.9348], ["O", 0.756, 0.9431, 0.6715], ["O", 0.0913, 0.6202, 0.5193], ["O", 0.4224, 0.7604, 0.042], ["O", 0.7227, 0.3668, 0.8632], ["O", 0.0233, 0.1242, 0.5982], ["O", 0.4675, 0.223, 0.2953], ["Sr", 0.6264, 0.223, 0.4216], ["Sr", 0.4992, 0.566, 0.1041], ["Hf", 0.7397, 0.0484, 0.9429], ["Hf", 0.9734, 0.513, 0.5958], ["O", 0.7298, 0.2556, 0.6107], ["O", 0.8957, 0.3763, 0.6708], ["O", 0.8666, 0.6886, 0.2034], ["Sr", 0.8348, 0.4907, 0.2633], ["O", 0.0114, 0.9386, 0.2863], ["Hf", 0.4667, 0.5886, 0.4462], ["Sr", 0.1777, 0.9771, 0.6596], ["O", 0.5059, 0.8127, 0.7959], ["O", 0.0707, 0.509, 0.7515], ["O", 0.7122, 0.8212, 0.4643], ["O", 0.5604, 0.0386, 0.5371], ["O", 0.507, 0.6627, 0.2969], ["O", 0.3199, 0.4963, 0.4778], ["O", 0.1388, 0.6949, 0.2587], ["Sr", 0.4795, 0.6017, 0.7934], ["Hf", 0.5585, 0.8089, 0.9594], ["O", 0.5241, 0.416, 0.4432], ["O", 0.1356, 0.4155, 0.0111], ["O", 0.5925, 0.9752, 0.9485], ["Hf", 0.1604, 0.2342, 0.4307], ["O", 0.9026, 0.3878, 0.0973], ["O", 0.643, 0.6699, 0.9216], ["Sr", 0.7046, 0.3339, 0.1035], ["O", 0.0055, 0.9291, 0.7863], ["Hf", 0.2382, 0.6497, 0.5892], ["Sr", 0.1784, 0.0458, 0.173], ["O", 0.9435, 0.2986, 0.8773], ["Sr", 0.4991, 0.0991, 0.1228], ["O", 0.6647, 0.1643, 0.8317], ["O", 0.5378, 0.4204, 0.7401], ["Sr", 0.1702, 0.514, 0.3361], ["Sr", 0.0152, 0.7277, 0.7734], ["O", 0.6691, 0.8125, 0.0947], ["O", 0.154, 0.6642, 0.9196], ["Hf", 0.0245, 0.0207, 0.4275], ["O", 0.1908, 0.0543, 0.438], ["Sr", 0.0808, 0.2873, 0.7193], ["O", 0.3005, 0.5573, 0.718], ["O", 0.8583, 0.0576, 0.481], ["O", 0.7711, 0.2946, 0.3052], ["O", 0.0294, 0.1746, 0.3432], ["O", 0.3486, 0.7127, 0.4739], ["Sr", 0.0421, 0.7438, 0.0862], ["Hf", 0.0163, 0.3041, 0.0225], ["Sr", 0.9709, 0.7492, 0.3813], ["Hf", 0.7091, 0.978, 0.49], ["O", 0.7024, 0.539, 0.1168], ["Hf", 0.7684, 0.6832, 0.0667], ["Sr", 0.3971, 0.0576, 0.4214], ["O", 0.3251, 0.0095, 0.7898], ["O", 0.407, 0.9546, 0.2496], ["O", 0.2283, 0.3081, 0.2927], ["Sr", 0.3691, 0.3692, 0.6555], ["Hf", 0.3888, 0.3531, 0.3625], ["O", 0.8725, 0.976, 0.0124], ["Sr", 0.3283, 0.7698, 0.2524], ["O", 0.8937, 0.6815, 0.9503]]}, "run_times": ["r²SCAN and HSE06 on the channel's crystal in our DFT code (8 atoms): 26 s on 16 vCPUs (Intel Xeon).", "melt, quench and vibrations of the glass with PET-MAD, 6 runs (101 atoms): 1,459 to 1,551 s each on 4 vCPUs (AMD EPYC).", "r²SCAN relaxation of the glass in our DFT code, 6 runs (101 atoms): 190 to 636 s each on 16 vCPUs (AMD EPYC, Intel Xeon).", "levels of the glass in our DFT code, once with HSE06 and twice with dielectric-dependent PBE0, 6 runs (101 atoms): 449 to 887 s each on 16 vCPUs (AMD EPYC, Intel Xeon).", "melt and quench of the insulator on the channel with PET-MAD, 10 runs (212 atoms): 566 to 1,265 s each on 16 vCPUs (AMD EPYC, Intel Xeon).", "r²SCAN relaxation of the stack in our DFT code, 10 runs (212 atoms): 195 to 474 s each on 16 vCPUs (AMD EPYC, Intel Xeon)."]}